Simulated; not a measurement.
{"formula": "CrPuO3", "space_group": "Pnma", "property": "electronic permittivity and Born charges", "method": {"name": "HSE06 perturbation theory, with the ions held, on the structure from r²SCAN+U (U = 1 eV on Cr), in its magnetic order and averaged over that order's domains", "program": "dft", "known_error": "In our tests of HSE06 on 15 magnetic insulators, beside four in which it gave no value or didn't finish, the electronic permittivity was typically 6% from the measured one, and no crystal's mean error was much over 10%, except in two compounds of Eu, whose values were 20 and 51% too high."}, "notes": ["The indices and the reflectance, at normal incidence, hold well below the gap and above the vibrations, and the polarisability is by Clausius and Mossotti's relation. A single permittivity is a mean over directions, and the single index and the reflectance follow from the mean electronic permittivity. The principal indices are listed lowest first, and the birefringence is their spread.", "Tensors have x along a and y in the plane of a and b, and a Born tensor is that of the atom at its site's listed position, with a row for each direction of the field. An element's sites are numbered in the structure's order.", "The structure's stability wasn't tested in HSE06.", "The values leave out spin–orbit coupling.", "The remaining notes are on the crystal's structure and ground state.", "A partly filled 5f shell has several states in r²SCAN, and a calculation can end in one that is up to 0.1 eV per atom above the lowest, with another gap and another ranking of the magnetic orders.", "r²SCAN puts the filled 5f levels of plutonium too high and the empty ones too low, so the real gap may be much wider than r²SCAN's, as it was by 1.5 to 2 eV in our tests of three dioxides.", "r²SCAN+U can choose the wrong magnetic order, or give one to a crystal that really has none."], "caution": "Some of these results are doubtful; see the notes after them.", "structure": {"cell": {"a": 5.468, "b": 7.697, "c": 5.447}, "sites": [["Cr", "4a", 0, 0, 0], ["Pu", "4c", 0.0332, 0.25, 0.497], ["O", "4c", 0.4845, 0.25, 0.5715], ["O", "8d", 0.2013, 0.535, 0.7013]], "relaxed_in": "r²SCAN+U (U = 1 eV on Cr)", "starting_structure": "a calculated one from the Open Quantum Materials Database"}, "values": {"electronic_permittivity": 5.39, "refractive_index": 2.32, "principal_refractive_indices": [2.3, 2.315, 2.352], "birefringence": 0.052, "reflectance_below_the_gap": 0.158, "electronic_polarisability_Å3_per_formula_unit": 8.13, "electronic_permittivity_tensor": [[5.29, 0, 0], [0, 5.53, 0], [0, 0, 5.36]], "born_charges_e": [{"site": "Cr", "mean": 3.51, "tensor": [[3.47, -0.16, 0.02], [-0.04, 3.55, -0.04], [0.08, 0.06, 3.52]]}, {"site": "Pu", "mean": 4.21, "tensor": [[3.98, 0, 0.31], [0, 4.47, 0], [0.45, 0, 4.19]]}, {"site": "O1", "mean": -2.59, "tensor": [[-2.04, 0, -0.12], [0, -3.35, 0], [-0.26, 0, -2.38]]}, {"site": "O2", "mean": -2.57, "tensor": [[-2.71, 0.16, 0.53], [0.13, -2.33, -0.01], [0.49, -0.02, -2.67]]}]}, "ground_state": {"method": "r²SCAN+U", "program": "dft", "energy_above_hull_meV_per_atom": 0, "magnetic_order": "ferrimagnetic", "kind_of_order_is_decided_in_this_method": false}, "notes_on_the_results": {"notes": ["Where the gap without exact exchange is narrow or closed, as it is here, HSE06's electronic permittivity can be far off.", "The remaining notes are on the crystal's structure and ground state.", "The lowest calculated mixture of competing phases rests on the fitted energy of Cr, with which that metal's compounds are usually off by 0.1 eV for each of its atoms, and seldom by over 0.3. Alloys and other metal-rich compounds of Cr are left out in r²SCAN+U, and one of them might lower the mixture.", "The ground state's moments on plutonium are the spins alone, without the orbital moments that spin–orbit coupling brings. The real moments on plutonium, and their order, may be quite different, or they may vanish.", "The magnetic order is undecided, since the lowest states are too close to rank with confidence.", "The gap depends on the order: in r²SCAN+U and on the same k-points, another state, with opposed spins and no net moment, has a gap that is 0.30 eV wider."]}, "run_times": {"this_property": ["HSE06 single point (20 atoms, 36 k-points, spin-polarised): 7.6 min on 16 vCPUs (AMD EPYC).", "HSE06 DFPT permittivity and Born charges with their ground state (20 atoms, 36 k-points, 144-point k-mesh for the field's response in a reduced basis, 18-point k-mesh for the exact exchange in that response, spin-polarised): 4.4 h on 32 vCPUs (Intel Xeon).", "Together these used 143 vCPU-hours."]}}